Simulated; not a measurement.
{"material": "amorphous Si₀.₈P₀.₂O₂.₁ on GaN", "family": "amorphous insulators on GaN and silicon carbide", "design": {"channel": "GaN", "host": "Si", "guest": "P", "share": 0.2, "nitrogen": 0}, "what": "one periodic stack of amorphous Si₀.₈P₀.₂O₂.₁ and GaN(0001), with two interfaces", "formula": "Ga120H18N120O93P8Si32", "method": "Quenched from the melt with the learned potential PET-MAD, and partly relaxed in r²SCAN with the channel's inner planes held. The barriers use this stack's line-up, HSE06 edges for the channel, and dielectric-dependent PBE0 edges for the vibrating glass. The channel is two mirrored halves, whose backs are capped with hydrogen and face each other across a gap.", "check_against_measurements": {"summary": "Barriers for holes were compared with 18 photoemission values from three groups, mostly of simple oxides on GaN. A change of insulator within one group's values was 0.63 eV off, against 1.03 eV for predicting no change, but among the metal oxides alone it was hardly better than predicting no change. Barriers for electrons failed the same check (1.6 eV off, no better than no change), and oxynitrides, the interface's own dipole and the other properties are unchecked.", "properties": {"barrier for holes": {"bar": "missed, with an error in a change of 0.63 eV, where 0.5 was allowed and predicting no change gives 1.03", "least_change_taken_as_resolved": "0.65 eV"}}, "failed": {"barrier for electrons": "an error in a change of 1.63 eV, against a bar of 0.50 and 1.60 for predicting no change"}}, "known_limit": "Against 12 measured cases on GaN and SiC, ten of this method's conduction edges were within about 0.8 eV, as often high as low. MgO's was about 3 eV too low, and that of an oxide of Al and Ti 1.5 eV too high. So a change in the barrier for electrons between insulators was no better than predicting none.", "caveats": ["By our own rule, a cell is partly crystallised if its cations' strongest Bragg peak is over half a perfect crystal's. Glassy ones have 0.15 to 0.4 of it, and some lie between.", "The hybrid's gaps of these glasses can miss those of real films by about 2 eV either way. Silica's is 9.9 eV against a measured 8.9 (Afanas'ev and Stesmans, 2000), and MgO's barriers on GaN are 2.3 eV for holes and 0.1 for electrons, against a measured 1.2 and 2.8 (Supardan and colleagues, 2019)."], "against_photoemission": "This very pair wasn't compared. In the check's SiO₂ on GaN, the barrier for holes is within 0.1 eV of the median of 2 series of measurements (whose values span 1.2 eV). This design may miss by another amount.", "quench_ps": 13.8, "partly_crystallised": false, "strongest_bragg_peak_of_the_cations": 0.221, "barriers_ev": {"electrons": 4.053, "holes": 2.02}, "r2scan_gap_at_one_k_point_ev": 1.97, "largest_force_left_ev_angstrom": 0.56, "structure_from_learned_potential": {"lattice_angstrom": [[9.567, 5.524, 0.0], [-9.567, 5.524, 0.0], [0.0, 0.0, 47.251]], "sites_fractional": [["Ga", 0.9954, 0.4869, 0.5952], ["Ga", 0.1586, 0.827, 0.5923], ["Ga", 0.9971, 0.005, 0.5941], ["Ga", 0.1673, 0.3329, 0.5891], ["Ga", 0.3322, 0.6631, 0.5861], ["Ga", 0.3317, 0.1521, 0.5946], ["Ga", 0.4931, 0.4886, 0.5983], ["Ga", 0.6711, 0.8318, 0.5946], ["Ga", 0.5047, 0.994, 0.5927], ["Ga", 0.6629, 0.3244, 0.5933], ["Ga", 0.8267, 0.6569, 0.5962], ["Ga", 0.8342, 0.1727, 0.5911], ["N", 0.164, 0.663, 0.5799], ["N", 0.3332, 0.9882, 0.58], ["N", 0.1687, 0.1611, 0.5806], ["N", 0.3386, 0.4997, 0.5793], ["N", 0.5035, 0.8259, 0.5789], ["N", 0.492, 0.3256, 0.5812], ["N", 0.6607, 0.6566, 0.5826], ["N", 0.833, 0.0031, 0.5798], ["N", 0.6627, 0.1605, 0.5781], ["N", 0.8306, 0.4927, 0.5807], ["N", 0.9923, 0.8326, 0.5815], ["N", 0.0029, 0.3346, 0.577], ["Ga", 0.1645, 0.6657, 0.5381], ["Ga", 0.334, 0.9989, 0.5387], ["Ga", 0.167, 0.1647, 0.5388], ["Ga", 0.3355, 0.4991, 0.5378], ["Ga", 0.5024, 0.8342, 0.5377], ["Ga", 0.4988, 0.3328, 0.5397], ["Ga", 0.6653, 0.6641, 0.5404], ["Ga", 0.8334, 0.0007, 0.5387], ["Ga", 0.6663, 0.1666, 0.5379], ["Ga", 0.8329, 0.4988, 0.5395], ["Ga", 0.9976, 0.833, 0.5393], ["Ga", 0.9998, 0.3343, 0.5373], ["N", 0.0, 0.5, 0.5253], ["N", 0.1667, 0.8333, 0.5253], ["N", 0.0, 0.0, 0.5253], ["N", 0.1667, 0.3333, 0.5253], ["N", 0.3333, 0.6667, 0.5253], ["N", 0.3333, 0.1667, 0.5253], ["N", 0.5, 0.5, 0.5253], ["N", 0.6667, 0.8333, 0.5253], ["N", 0.5, 0.0, 0.5253], ["N", 0.6667, 0.3333, 0.5253], ["N", 0.8333, 0.6667, 0.5253], ["N", 0.8333, 0.1667, 0.5253], ["Ga", 0.0, 0.5, 0.4839], ["Ga", 0.1667, 0.8333, 0.4839], ["Ga", 0.0, 0.0, 0.4839], ["Ga", 0.1667, 0.3333, 0.4839], ["Ga", 0.3333, 0.6667, 0.4839], ["Ga", 0.3333, 0.1667, 0.4839], ["Ga", 0.5, 0.5, 0.4839], ["Ga", 0.6667, 0.8333, 0.4839], ["Ga", 0.5, 0.0, 0.4839], ["Ga", 0.6667, 0.3333, 0.4839], ["Ga", 0.8333, 0.6667, 0.4839], ["Ga", 0.8333, 0.1667, 0.4839], ["N", 0.1667, 0.6667, 0.4703], ["N", 0.3333, 1.0, 0.4703], ["N", 0.1667, 0.1667, 0.4703], ["N", 0.3333, 0.5, 0.4703], ["N", 0.5, 0.8333, 0.4703], ["N", 0.5, 0.3333, 0.4703], ["N", 0.6667, 0.6667, 0.4703], ["N", 0.8333, 1.0, 0.4703], ["N", 0.6667, 0.1667, 0.4703], ["N", 0.8333, 0.5, 0.4703], ["N", 0.0, 0.8333, 0.4703], ["N", 1.0, 0.3333, 0.4703], ["Ga", 0.1667, 0.6667, 0.4289], ["Ga", 0.3333, 1.0, 0.4289], ["Ga", 0.1667, 0.1667, 0.4289], ["Ga", 0.3333, 0.5, 0.4289], ["Ga", 0.5, 0.8333, 0.4289], ["Ga", 0.5, 0.3333, 0.4289], ["Ga", 0.6667, 0.6667, 0.4289], ["Ga", 0.8333, 1.0, 0.4289], ["Ga", 0.6667, 0.1667, 0.4289], ["Ga", 0.8333, 0.5, 0.4289], ["Ga", 0.0, 0.8333, 0.4289], ["Ga", 1.0, 0.3333, 0.4289], ["N", 0.0, 0.5, 0.4154], ["N", 0.1667, 0.8333, 0.4154], ["N", 0.0, 0.0, 0.4154], ["N", 0.1667, 0.3333, 0.4154], ["N", 0.3333, 0.6667, 0.4154], ["N", 0.3333, 0.1667, 0.4154], ["N", 0.5, 0.5, 0.4154], ["N", 0.6667, 0.8333, 0.4154], ["N", 0.5, 0.0, 0.4154], ["N", 0.6667, 0.3333, 0.4154], ["N", 0.8333, 0.6667, 0.4154], ["N", 0.8333, 0.1667, 0.4154], ["Ga", 0.0, 0.5, 0.3739], ["Ga", 0.1667, 0.8333, 0.3739], ["Ga", 0.0, 0.0, 0.3739], ["Ga", 0.1667, 0.3333, 0.3739], ["Ga", 0.3333, 0.6667, 0.3739], ["Ga", 0.3333, 0.1667, 0.3739], ["Ga", 0.5, 0.5, 0.3739], ["Ga", 0.6667, 0.8333, 0.3739], ["Ga", 0.5, 0.0, 0.3739], ["Ga", 0.6667, 0.3333, 0.3739], ["Ga", 0.8333, 0.6667, 0.3739], ["Ga", 0.8333, 0.1667, 0.3739], ["N", 0.1667, 0.6667, 0.3604], ["N", 0.3333, 1.0, 0.3604], ["N", 0.1667, 0.1667, 0.3604], ["N", 0.3333, 0.5, 0.3604], ["N", 0.5, 0.8333, 0.3604], ["N", 0.5, 0.3333, 0.3604], ["N", 0.6667, 0.6667, 0.3604], ["N", 0.8333, 1.0, 0.3604], ["N", 0.6667, 0.1667, 0.3604], ["N", 0.8333, 0.5, 0.3604], ["N", 0.0, 0.8333, 0.3604], ["N", 1.0, 0.3333, 0.3604], ["H", 0.3333, 1.0, 0.3388], ["H", 0.1667, 0.1667, 0.3388], ["H", 0.3333, 0.5, 0.3388], ["H", 0.5, 0.8333, 0.3388], ["H", 0.6667, 0.6667, 0.3388], ["H", 0.6667, 0.1667, 0.3388], ["H", 0.8333, 0.5, 0.3388], ["H", 0.0, 0.8333, 0.3388], ["H", 1.0, 0.3333, 0.3388], ["Ga", 0.9998, 0.5014, 0.9953], ["Ga", 0.1677, 0.8269, 0.9983], ["Ga", 0.9953, 0.9958, 0.0012], ["Ga", 0.1773, 0.3359, 0.9999], ["Ga", 0.3334, 0.6678, 0.0029], ["Ga", 0.3338, 0.1662, 0.9998], ["Ga", 0.4989, 0.5016, 0.0034], ["Ga", 0.6694, 0.8425, 0.9994], ["Ga", 0.498, 0.9994, 0.0008], ["Ga", 0.6738, 0.3377, 0.9982], ["Ga", 0.837, 0.6692, 0.0066], ["Ga", 0.8387, 0.1786, 0.9953], ["N", 0.167, 0.6656, 0.0144], ["N", 0.3315, 0.9987, 0.0142], ["N", 0.1654, 0.1618, 0.0133], ["N", 0.3366, 0.5022, 0.0157], ["N", 0.5018, 0.8366, 0.0146], ["N", 0.5006, 0.3338, 0.0135], ["N", 0.6698, 0.672, 0.0134], ["N", 0.8323, 0.0071, 0.0135], ["N", 0.6666, 0.168, 0.0119], ["N", 0.8362, 0.5015, 0.0134], ["N", 0.0051, 0.8329, 0.0139], ["N", 0.01, 0.3389, 0.0115], ["Ga", 0.1659, 0.6665, 0.0548], ["Ga", 0.333, 0.9995, 0.0548], ["Ga", 0.1669, 0.1662, 0.0547], ["Ga", 0.3328, 0.4999, 0.0561], ["Ga", 0.5003, 0.8342, 0.0553], ["Ga", 0.4999, 0.3321, 0.0548], ["Ga", 0.6664, 0.6682, 0.0557], ["Ga", 0.8327, 0.0019, 0.0544], ["Ga", 0.6673, 0.1665, 0.0539], ["Ga", 0.8343, 0.4981, 0.0551], ["Ga", 0.0032, 0.835, 0.0556], ["Ga", 0.0012, 0.3342, 0.0533], ["N", 0.0, 0.5, 0.0685], ["N", 0.1667, 0.8333, 0.0685], ["N", 0.0, 0.0, 0.0685], ["N", 0.1667, 0.3333, 0.0685], ["N", 0.3333, 0.6667, 0.0685], ["N", 0.3333, 0.1667, 0.0685], ["N", 0.5, 0.5, 0.0685], ["N", 0.6667, 0.8333, 0.0685], ["N", 0.5, 0.0, 0.0685], ["N", 0.6667, 0.3333, 0.0685], ["N", 0.8333, 0.6667, 0.0685], ["N", 0.8333, 0.1667, 0.0685], ["Ga", 0.0, 0.5, 0.1099], ["Ga", 0.1667, 0.8333, 0.1099], ["Ga", 0.0, 0.0, 0.1099], ["Ga", 0.1667, 0.3333, 0.1099], ["Ga", 0.3333, 0.6667, 0.1099], ["Ga", 0.3333, 0.1667, 0.1099], ["Ga", 0.5, 0.5, 0.1099], ["Ga", 0.6667, 0.8333, 0.1099], ["Ga", 0.5, 0.0, 0.1099], ["Ga", 0.6667, 0.3333, 0.1099], ["Ga", 0.8333, 0.6667, 0.1099], ["Ga", 0.8333, 0.1667, 0.1099], ["N", 0.1667, 0.6667, 0.1235], ["N", 0.3333, 1.0, 0.1235], ["N", 0.1667, 0.1667, 0.1235], ["N", 0.3333, 0.5, 0.1235], ["N", 0.5, 0.8333, 0.1235], ["N", 0.5, 0.3333, 0.1235], ["N", 0.6667, 0.6667, 0.1235], ["N", 0.8333, 1.0, 0.1235], ["N", 0.6667, 0.1667, 0.1235], ["N", 0.8333, 0.5, 0.1235], ["N", 0.0, 0.8333, 0.1235], ["N", 1.0, 0.3333, 0.1235], ["Ga", 0.1667, 0.6667, 0.1649], ["Ga", 0.3333, 1.0, 0.1649], ["Ga", 0.1667, 0.1667, 0.1649], ["Ga", 0.3333, 0.5, 0.1649], ["Ga", 0.5, 0.8333, 0.1649], ["Ga", 0.5, 0.3333, 0.1649], ["Ga", 0.6667, 0.6667, 0.1649], ["Ga", 0.8333, 1.0, 0.1649], ["Ga", 0.6667, 0.1667, 0.1649], ["Ga", 0.8333, 0.5, 0.1649], ["Ga", 0.0, 0.8333, 0.1649], ["Ga", 1.0, 0.3333, 0.1649], ["N", 0.0, 0.5, 0.1784], ["N", 0.1667, 0.8333, 0.1784], ["N", 0.0, 0.0, 0.1784], ["N", 0.1667, 0.3333, 0.1784], ["N", 0.3333, 0.6667, 0.1784], ["N", 0.3333, 0.1667, 0.1784], ["N", 0.5, 0.5, 0.1784], ["N", 0.6667, 0.8333, 0.1784], ["N", 0.5, 0.0, 0.1784], ["N", 0.6667, 0.3333, 0.1784], ["N", 0.8333, 0.6667, 0.1784], ["N", 0.8333, 0.1667, 0.1784], ["Ga", 0.0, 0.5, 0.2199], ["Ga", 0.1667, 0.8333, 0.2199], ["Ga", 0.0, 0.0, 0.2199], ["Ga", 0.1667, 0.3333, 0.2199], ["Ga", 0.3333, 0.6667, 0.2199], ["Ga", 0.3333, 0.1667, 0.2199], ["Ga", 0.5, 0.5, 0.2199], ["Ga", 0.6667, 0.8333, 0.2199], ["Ga", 0.5, 0.0, 0.2199], ["Ga", 0.6667, 0.3333, 0.2199], ["Ga", 0.8333, 0.6667, 0.2199], ["Ga", 0.8333, 0.1667, 0.2199], ["N", 0.1667, 0.6667, 0.2334], ["N", 0.3333, 1.0, 0.2334], ["N", 0.1667, 0.1667, 0.2334], ["N", 0.3333, 0.5, 0.2334], ["N", 0.5, 0.8333, 0.2334], ["N", 0.5, 0.3333, 0.2334], ["N", 0.6667, 0.6667, 0.2334], ["N", 0.8333, 1.0, 0.2334], ["N", 0.6667, 0.1667, 0.2334], ["N", 0.8333, 0.5, 0.2334], ["N", 0.0, 0.8333, 0.2334], ["N", 1.0, 0.3333, 0.2334], ["H", 0.3333, 1.0, 0.255], ["H", 0.1667, 0.1667, 0.255], ["H", 0.3333, 0.5, 0.255], ["H", 0.5, 0.8333, 0.255], ["H", 0.6667, 0.6667, 0.255], ["H", 0.6667, 0.1667, 0.255], ["H", 0.8333, 0.5, 0.255], ["H", 0.0, 0.8333, 0.255], ["H", 1.0, 0.3333, 0.255], ["Si", 0.7586, 0.0061, 0.8452], ["O", 0.1536, 0.9534, 0.6781], ["O", 0.0713, 0.3677, 0.9401], ["O", 0.9313, 0.932, 0.9656], ["Si", 0.8838, 0.8719, 0.7114], ["P", 0.347, 0.0113, 0.9507], ["Si", 0.9219, 0.0341, 0.9429], ["O", 0.5298, 0.3322, 0.6753], ["O", 0.0998, 0.4728, 0.8285], ["Si", 0.112, 0.2424, 0.6499], ["O", 0.9973, 0.6342, 0.6803], ["O", 0.8891, 0.5045, 0.7297], ["O", 0.0879, 0.7643, 0.7311], ["O", 0.7719, 0.0647, 0.6617], ["O", 0.8269, 0.9434, 0.9161], ["O", 0.2763, 0.0587, 0.6305], ["O", 0.5033, 0.7704, 0.7353], ["Si", 0.4514, 0.9342, 0.8486], ["Si", 0.8562, 0.2357, 0.6584], ["Si", 0.3909, 0.1076, 0.8902], ["O", 0.4623, 0.6955, 0.9152], ["O", 0.1972, 0.2316, 0.7327], ["O", 0.2585, 0.9011, 0.7729], ["O", 0.8648, 0.1506, 0.8614], ["O", 0.0025, 0.7111, 0.9136], ["O", 0.9397, 0.4765, 0.7849], ["O", 0.2784, 0.5652, 0.8719], ["O", 0.0771, 0.1378, 0.9309], ["O", 0.2474, 0.2421, 0.6623], ["P", 0.6173, 0.5095, 0.9463], ["O", 0.0188, 0.3806, 0.8791], ["O", 0.2042, 0.3217, 0.854], ["O", 0.8586, 0.2611, 0.6247], ["O", 0.5431, 0.2395, 0.8977], ["O", 0.3449, 0.0029, 0.9177], ["O", 0.5429, 0.9533, 0.6279], ["O", 0.5092, 0.8579, 0.6823], ["O", 0.8591, 0.7167, 0.7111], ["O", 0.9133, 0.2392, 0.8033], ["O", 0.7699, 0.3127, 0.8626], ["P", 0.039, 0.1321, 0.7385], ["O", 0.7465, 0.0361, 0.7708], ["O", 0.4536, 0.346, 0.7446], ["O", 0.6163, 0.6045, 0.741], ["O", 0.7639, 0.8698, 0.7311], ["Si", 0.8823, 0.0915, 0.7904], ["O", 0.7723, 0.308, 0.6722], ["O", 0.3627, 0.1512, 0.9605], ["O", 0.2705, 0.365, 0.908], ["O", 0.4713, 0.9968, 0.9611], ["Si", 0.3017, 0.3093, 0.8783], ["O", 0.6126, 0.9995, 0.8392], ["O", 0.5292, 0.5661, 0.9612], ["O", 0.5144, 0.5047, 0.7919], ["Si", 0.0594, 0.6174, 0.9304], ["O", 0.2591, 0.3392, 0.9655], ["O", 0.8372, 0.9907, 0.8177], ["O", 0.2101, 0.6703, 0.9148], ["O", 0.8162, 0.7509, 0.8877], ["Si", 0.98, 0.6403, 0.6466], ["O", 0.4081, 0.8215, 0.8736], ["O", 0.39, 0.4335, 0.6955], ["O", 0.3722, 0.8934, 0.8173], ["O", 0.9963, 0.9973, 0.8738], ["Si", 0.0192, 0.4026, 0.7994], ["Si", 0.6303, 0.7534, 0.7473], ["P", 0.2154, 0.9384, 0.6521], ["P", 0.5215, 0.6439, 0.8024], ["O", 0.7479, 0.8491, 0.6297], ["O", 0.9284, 0.4637, 0.9234], ["O", 0.3492, 0.8758, 0.7216], ["Si", 0.583, 0.3966, 0.8903], ["O", 0.0978, 0.8081, 0.6329], ["O", 0.8219, 0.2178, 0.9092], ["Si", 0.4975, 0.8868, 0.7155], ["O", 0.0256, 0.9928, 0.7265], ["O", 0.7618, 0.6342, 0.9381], ["O", 0.6177, 0.0408, 0.7247], ["O", 0.6321, 0.7611, 0.782], ["O", 0.8729, 0.9092, 0.6793], ["O", 0.5225, 0.0972, 0.6723], ["O", 0.332, 0.5014, 0.7418], ["O", 0.5151, 0.0336, 0.7753], ["Si", 0.9033, 0.3148, 0.9383], ["Si", 0.8245, 0.4297, 0.7599], ["O", 0.22, 0.6569, 0.7555], ["O", 0.0323, 0.5454, 0.6317], ["Si", 0.5738, 0.4748, 0.7624], ["P", 0.3816, 0.9991, 0.7933], ["Si", 0.4891, 0.7014, 0.949], ["O", 0.6363, 0.4104, 0.9644], ["O", 0.5494, 0.6774, 0.8322], ["Si", 0.8369, 0.9684, 0.6522], ["O", 0.1353, 0.4124, 0.7774], ["O", 0.7302, 0.8877, 0.8684], ["Si", 0.6586, 0.099, 0.7565], ["O", 0.462, 0.4632, 0.6369], ["O", 0.0135, 0.1027, 0.7717], ["Si", 0.2687, 0.5517, 0.7663], ["O", 0.469, 0.3993, 0.8692], ["O", 0.5989, 0.2643, 0.6284], ["O", 0.0556, 0.6266, 0.9646], ["O", 0.3127, 0.8735, 0.6547], ["Si", 0.6106, 0.2579, 0.6619], ["O", 0.8377, 0.6245, 0.6342], ["O", 0.7444, 0.2644, 0.7552], ["O", 0.1666, 0.3587, 0.6261], ["Si", 0.2316, 0.801, 0.7456], ["Si", 0.8412, 0.6473, 0.9069], ["Si", 0.1745, 0.3039, 0.9361], ["O", 0.5344, 0.4453, 0.9196], ["Si", 0.3375, 0.6886, 0.8949], ["Si", 0.3431, 0.3762, 0.7273], ["O", 0.4105, 0.042, 0.8619], ["Si", 0.4836, 0.9495, 0.6588], ["O", 0.2071, 0.8906, 0.9606], ["O", 0.3464, 0.655, 0.9647], ["O", 0.946, 0.1764, 0.7261], ["Si", 0.4116, 0.3715, 0.6657], ["O", 0.747, 0.5051, 0.8894], ["O", 0.8392, 0.3301, 0.9693], ["O", 0.9959, 0.0766, 0.6354], ["P", 0.858, 0.2705, 0.8776], ["O", 0.2778, 0.155, 0.8843], ["O", 0.6285, 0.8301, 0.9611], ["O", 0.7082, 0.4659, 0.7706], ["O", 0.0118, 0.2746, 0.67], ["P", 0.859, 0.9072, 0.886], ["O", 0.3775, 0.1219, 0.8029], ["O", 0.3786, 0.6278, 0.7922], ["Si", 0.1499, 0.4335, 0.8575], ["O", 0.8632, 0.133, 0.9563], ["Si", 0.9593, 0.6509, 0.7127]]}, "structure_after_r2scan": {"lattice_angstrom": [[9.567, 5.524, 0.0], [-9.567, 5.524, 0.0], [0.0, 0.0, 47.251]], "sites_fractional": [["Ga", 0.9918, 0.4849, 0.5965], ["Ga", 0.1579, 0.828, 0.5926], ["Ga", 0.9959, 0.0066, 0.5942], ["Ga", 0.1663, 0.3349, 0.5895], ["Ga", 0.3317, 0.6653, 0.5873], ["Ga", 0.3306, 0.1544, 0.5951], ["Ga", 0.4914, 0.4906, 0.5987], ["Ga", 0.6704, 0.8328, 0.5947], ["Ga", 0.5003, 0.9945, 0.5932], ["Ga", 0.6608, 0.3257, 0.5937], ["Ga", 0.8264, 0.6582, 0.5962], ["Ga", 0.8334, 0.1757, 0.5911], ["N", 0.1625, 0.6635, 0.5804], ["N", 0.3303, 0.9905, 0.5801], ["N", 0.1676, 0.1631, 0.5809], ["N", 0.3377, 0.5015, 0.5795], ["N", 0.5034, 0.8285, 0.5794], ["N", 0.4905, 0.3278, 0.5813], ["N", 0.6602, 0.6583, 0.5827], ["N", 0.8323, 0.0051, 0.5801], ["N", 0.6598, 0.1606, 0.5787], ["N", 0.8293, 0.4935, 0.5809], ["N", 0.9918, 0.8342, 0.5816], ["N", 0.0023, 0.3359, 0.5769], ["Ga", 0.1643, 0.6656, 0.5386], ["Ga", 0.3336, 0.9993, 0.5389], ["Ga", 0.1671, 0.1652, 0.539], ["Ga", 0.3355, 0.4996, 0.5382], ["Ga", 0.5023, 0.8343, 0.5381], ["Ga", 0.4985, 0.3331, 0.5399], ["Ga", 0.6652, 0.6642, 0.5405], ["Ga", 0.8334, 0.001, 0.5388], ["Ga", 0.6657, 0.1664, 0.5383], ["Ga", 0.8329, 0.4988, 0.5398], ["Ga", 0.9975, 0.8332, 0.5394], ["Ga", 0.9999, 0.3347, 0.5373], ["N", 0.0, 0.5, 0.5253], ["N", 0.1667, 0.8333, 0.5253], ["N", 0.0, 0.0, 0.5253], ["N", 0.1667, 0.3333, 0.5253], ["N", 0.3333, 0.6667, 0.5253], ["N", 0.3333, 0.1667, 0.5253], ["N", 0.5, 0.5, 0.5253], ["N", 0.6667, 0.8333, 0.5253], ["N", 0.5, 0.0, 0.5253], ["N", 0.6667, 0.3333, 0.5253], ["N", 0.8333, 0.6667, 0.5253], ["N", 0.8333, 0.1667, 0.5253], ["Ga", 0.0, 0.5, 0.4839], ["Ga", 0.1667, 0.8333, 0.4839], ["Ga", 0.0, 0.0, 0.4839], ["Ga", 0.1667, 0.3333, 0.4839], ["Ga", 0.3333, 0.6667, 0.4839], ["Ga", 0.3333, 0.1667, 0.4839], ["Ga", 0.5, 0.5, 0.4839], ["Ga", 0.6667, 0.8333, 0.4839], ["Ga", 0.5, 0.0, 0.4839], ["Ga", 0.6667, 0.3333, 0.4839], ["Ga", 0.8333, 0.6667, 0.4839], ["Ga", 0.8333, 0.1667, 0.4839], ["N", 0.1667, 0.6667, 0.4703], ["N", 0.3333, 1.0, 0.4703], ["N", 0.1667, 0.1667, 0.4703], ["N", 0.3333, 0.5, 0.4703], ["N", 0.5, 0.8333, 0.4703], ["N", 0.5, 0.3333, 0.4703], ["N", 0.6667, 0.6667, 0.4703], ["N", 0.8333, 1.0, 0.4703], ["N", 0.6667, 0.1667, 0.4703], ["N", 0.8333, 0.5, 0.4703], ["N", 0.0, 0.8333, 0.4703], ["N", 1.0, 0.3333, 0.4703], ["Ga", 0.1667, 0.6667, 0.4289], ["Ga", 0.3333, 1.0, 0.4289], ["Ga", 0.1667, 0.1667, 0.4289], ["Ga", 0.3333, 0.5, 0.4289], ["Ga", 0.5, 0.8333, 0.4289], ["Ga", 0.5, 0.3333, 0.4289], ["Ga", 0.6667, 0.6667, 0.4289], ["Ga", 0.8333, 1.0, 0.4289], ["Ga", 0.6667, 0.1667, 0.4289], ["Ga", 0.8333, 0.5, 0.4289], ["Ga", 0.0, 0.8333, 0.4289], ["Ga", 1.0, 0.3333, 0.4289], ["N", 0.0, 0.5, 0.4154], ["N", 0.1667, 0.8333, 0.4154], ["N", 0.0, 0.0, 0.4154], ["N", 0.1667, 0.3333, 0.4154], ["N", 0.3333, 0.6667, 0.4154], ["N", 0.3333, 0.1667, 0.4154], ["N", 0.5, 0.5, 0.4154], ["N", 0.6667, 0.8333, 0.4154], ["N", 0.5, 0.0, 0.4154], ["N", 0.6667, 0.3333, 0.4154], ["N", 0.8333, 0.6667, 0.4154], ["N", 0.8333, 0.1667, 0.4154], ["Ga", 0.0, 0.5, 0.3739], ["Ga", 0.1667, 0.8333, 0.3739], ["Ga", 0.0, 0.0, 0.3739], ["Ga", 0.1667, 0.3333, 0.3739], ["Ga", 0.3333, 0.6667, 0.3739], ["Ga", 0.3333, 0.1667, 0.3739], ["Ga", 0.5, 0.5, 0.3739], ["Ga", 0.6667, 0.8333, 0.3739], ["Ga", 0.5, 0.0, 0.3739], ["Ga", 0.6667, 0.3333, 0.3739], ["Ga", 0.8333, 0.6667, 0.3739], ["Ga", 0.8333, 0.1667, 0.3739], ["N", 0.1667, 0.6667, 0.3604], ["N", 0.3333, 1.0, 0.3604], ["N", 0.1667, 0.1667, 0.3604], ["N", 0.3333, 0.5, 0.3604], ["N", 0.5, 0.8333, 0.3604], ["N", 0.5, 0.3333, 0.3604], ["N", 0.6667, 0.6667, 0.3604], ["N", 0.8333, 1.0, 0.3604], ["N", 0.6667, 0.1667, 0.3604], ["N", 0.8333, 0.5, 0.3604], ["N", 0.0, 0.8333, 0.3604], ["N", 1.0, 0.3333, 0.3604], ["H", 0.3333, 1.0, 0.3388], ["H", 0.1667, 0.1667, 0.3388], ["H", 0.3333, 0.5, 0.3388], ["H", 0.5, 0.8333, 0.3388], ["H", 0.6667, 0.6667, 0.3388], ["H", 0.6667, 0.1667, 0.3388], ["H", 0.8333, 0.5, 0.3388], ["H", 0.0, 0.8333, 0.3388], ["H", 1.0, 0.3333, 0.3388], ["Ga", 0.0046, 0.5088, 0.9982], ["Ga", 0.1656, 0.8273, 0.9975], ["Ga", 0.9921, 0.9917, 0.0014], ["Ga", 0.1748, 0.3354, 0.0005], ["Ga", 0.3343, 0.6686, 0.0033], ["Ga", 0.3343, 0.1668, 0.9995], ["Ga", 0.4997, 0.5034, 0.0029], ["Ga", 0.6679, 0.8436, 0.9995], ["Ga", 0.4968, 0.9989, 0.0011], ["Ga", 0.6842, 0.3369, 0.9977], ["Ga", 0.8275, 0.6587, 0.0021], ["Ga", 0.8344, 0.175, 0.9963], ["N", 0.1702, 0.6698, 0.0149], ["N", 0.3298, 0.9988, 0.014], ["N", 0.1645, 0.1608, 0.013], ["N", 0.3365, 0.5018, 0.0156], ["N", 0.5011, 0.8372, 0.015], ["N", 0.5065, 0.3358, 0.0112], ["N", 0.6674, 0.6736, 0.0134], ["N", 0.8322, 0.007, 0.014], ["N", 0.6651, 0.1646, 0.0131], ["N", 0.8376, 0.4999, 0.0147], ["N", 0.9988, 0.826, 0.0127], ["N", 0.0066, 0.339, 0.0112], ["Ga", 0.1666, 0.6675, 0.0552], ["Ga", 0.3325, 0.9991, 0.0546], ["Ga", 0.1665, 0.1655, 0.0546], ["Ga", 0.3332, 0.5002, 0.0561], ["Ga", 0.5005, 0.8345, 0.0554], ["Ga", 0.5013, 0.3326, 0.0541], ["Ga", 0.6672, 0.6689, 0.0552], ["Ga", 0.8324, 0.0015, 0.0546], ["Ga", 0.6669, 0.1661, 0.0543], ["Ga", 0.8341, 0.4993, 0.0553], ["Ga", 0.0011, 0.8323, 0.0545], ["Ga", 0.0003, 0.334, 0.0535], ["N", 0.0, 0.5, 0.0685], ["N", 0.1667, 0.8333, 0.0685], ["N", 0.0, 0.0, 0.0685], ["N", 0.1667, 0.3333, 0.0685], ["N", 0.3333, 0.6667, 0.0685], ["N", 0.3333, 0.1667, 0.0685], ["N", 0.5, 0.5, 0.0685], ["N", 0.6667, 0.8333, 0.0685], ["N", 0.5, 0.0, 0.0685], ["N", 0.6667, 0.3333, 0.0685], ["N", 0.8333, 0.6667, 0.0685], ["N", 0.8333, 0.1667, 0.0685], ["Ga", 0.0, 0.5, 0.1099], ["Ga", 0.1667, 0.8333, 0.1099], ["Ga", 0.0, 0.0, 0.1099], ["Ga", 0.1667, 0.3333, 0.1099], ["Ga", 0.3333, 0.6667, 0.1099], ["Ga", 0.3333, 0.1667, 0.1099], ["Ga", 0.5, 0.5, 0.1099], ["Ga", 0.6667, 0.8333, 0.1099], ["Ga", 0.5, 0.0, 0.1099], ["Ga", 0.6667, 0.3333, 0.1099], ["Ga", 0.8333, 0.6667, 0.1099], ["Ga", 0.8333, 0.1667, 0.1099], ["N", 0.1667, 0.6667, 0.1235], ["N", 0.3333, 1.0, 0.1235], ["N", 0.1667, 0.1667, 0.1235], ["N", 0.3333, 0.5, 0.1235], ["N", 0.5, 0.8333, 0.1235], ["N", 0.5, 0.3333, 0.1235], ["N", 0.6667, 0.6667, 0.1235], ["N", 0.8333, 1.0, 0.1235], ["N", 0.6667, 0.1667, 0.1235], ["N", 0.8333, 0.5, 0.1235], ["N", 0.0, 0.8333, 0.1235], ["N", 1.0, 0.3333, 0.1235], ["Ga", 0.1667, 0.6667, 0.1649], ["Ga", 0.3333, 1.0, 0.1649], ["Ga", 0.1667, 0.1667, 0.1649], ["Ga", 0.3333, 0.5, 0.1649], ["Ga", 0.5, 0.8333, 0.1649], ["Ga", 0.5, 0.3333, 0.1649], ["Ga", 0.6667, 0.6667, 0.1649], ["Ga", 0.8333, 1.0, 0.1649], ["Ga", 0.6667, 0.1667, 0.1649], ["Ga", 0.8333, 0.5, 0.1649], ["Ga", 0.0, 0.8333, 0.1649], ["Ga", 1.0, 0.3333, 0.1649], ["N", 0.0, 0.5, 0.1784], ["N", 0.1667, 0.8333, 0.1784], ["N", 0.0, 0.0, 0.1784], ["N", 0.1667, 0.3333, 0.1784], ["N", 0.3333, 0.6667, 0.1784], ["N", 0.3333, 0.1667, 0.1784], ["N", 0.5, 0.5, 0.1784], ["N", 0.6667, 0.8333, 0.1784], ["N", 0.5, 0.0, 0.1784], ["N", 0.6667, 0.3333, 0.1784], ["N", 0.8333, 0.6667, 0.1784], ["N", 0.8333, 0.1667, 0.1784], ["Ga", 0.0, 0.5, 0.2199], ["Ga", 0.1667, 0.8333, 0.2199], ["Ga", 0.0, 0.0, 0.2199], ["Ga", 0.1667, 0.3333, 0.2199], ["Ga", 0.3333, 0.6667, 0.2199], ["Ga", 0.3333, 0.1667, 0.2199], ["Ga", 0.5, 0.5, 0.2199], ["Ga", 0.6667, 0.8333, 0.2199], ["Ga", 0.5, 0.0, 0.2199], ["Ga", 0.6667, 0.3333, 0.2199], ["Ga", 0.8333, 0.6667, 0.2199], ["Ga", 0.8333, 0.1667, 0.2199], ["N", 0.1667, 0.6667, 0.2334], ["N", 0.3333, 1.0, 0.2334], ["N", 0.1667, 0.1667, 0.2334], ["N", 0.3333, 0.5, 0.2334], ["N", 0.5, 0.8333, 0.2334], ["N", 0.5, 0.3333, 0.2334], ["N", 0.6667, 0.6667, 0.2334], ["N", 0.8333, 1.0, 0.2334], ["N", 0.6667, 0.1667, 0.2334], ["N", 0.8333, 0.5, 0.2334], ["N", 0.0, 0.8333, 0.2334], ["N", 1.0, 0.3333, 0.2334], ["H", 0.3333, 1.0, 0.255], ["H", 0.1667, 0.1667, 0.255], ["H", 0.3333, 0.5, 0.255], ["H", 0.5, 0.8333, 0.255], ["H", 0.6667, 0.6667, 0.255], ["H", 0.6667, 0.1667, 0.255], ["H", 0.8333, 0.5, 0.255], ["H", 0.0, 0.8333, 0.255], ["H", 1.0, 0.3333, 0.255], ["Si", 0.7329, 0.9972, 0.8444], ["O", 0.1173, 0.9572, 0.6757], ["O", 0.0564, 0.3634, 0.9412], ["O", 0.9172, 0.9263, 0.9661], ["Si", 0.8834, 0.8921, 0.7125], ["P", 0.3531, 0.0183, 0.9501], ["Si", 0.9149, 0.0349, 0.9441], ["O", 0.5245, 0.3426, 0.6757], ["O", 0.0944, 0.4781, 0.8308], ["Si", 0.1043, 0.2485, 0.6505], ["O", 0.9891, 0.6397, 0.6809], ["O", 0.8778, 0.5185, 0.731], ["O", 0.0855, 0.7719, 0.7308], ["O", 0.7607, 0.0789, 0.6584], ["O", 0.829, 0.954, 0.9157], ["O", 0.2737, 0.0636, 0.6315], ["O", 0.5097, 0.7895, 0.7371], ["Si", 0.426, 0.9255, 0.8469], ["Si", 0.8512, 0.2502, 0.6571], ["Si", 0.4053, 0.1223, 0.8891], ["O", 0.4515, 0.7204, 0.9149], ["O", 0.201, 0.2502, 0.7365], ["O", 0.2488, 0.9247, 0.7714], ["O", 0.7966, 0.1481, 0.8592], ["O", 0.9849, 0.7137, 0.9182], ["O", 0.9397, 0.489, 0.7859], ["O", 0.2628, 0.559, 0.8755], ["O", 0.0743, 0.1379, 0.9343], ["O", 0.2403, 0.2517, 0.6637], ["P", 0.6357, 0.5579, 0.9453], ["O", 0.0119, 0.3453, 0.8794], ["O", 0.2169, 0.333, 0.8536], ["O", 0.8568, 0.2784, 0.6233], ["O", 0.5585, 0.2566, 0.8945], ["O", 0.3614, 0.0187, 0.917], ["O", 0.5031, 0.9412, 0.6294], ["O", 0.506, 0.871, 0.6839], ["O", 0.861, 0.7378, 0.7107], ["O", 0.9139, 0.2521, 0.8042], ["O", 0.804, 0.3718, 0.8665], ["P", 0.0409, 0.1519, 0.74], ["O", 0.7407, 0.052, 0.7721], ["O", 0.4587, 0.3662, 0.7455], ["O", 0.6228, 0.6251, 0.7432], ["O", 0.7742, 0.8897, 0.7354], ["Si", 0.8774, 0.1035, 0.7913], ["O", 0.7694, 0.3237, 0.6712], ["O", 0.3643, 0.1558, 0.9603], ["O", 0.2646, 0.3638, 0.9097], ["O", 0.4769, 0.0055, 0.9613], ["Si", 0.3037, 0.3176, 0.8798], ["O", 0.5762, 0.9539, 0.836], ["O", 0.5201, 0.5839, 0.9574], ["O", 0.5109, 0.5183, 0.7931], ["Si", 0.0412, 0.6162, 0.9323], ["O", 0.2557, 0.3486, 0.9659], ["O", 0.8297, 0.0006, 0.8183], ["O", 0.1906, 0.6707, 0.9164], ["O", 0.8968, 0.8203, 0.883], ["Si", 0.9772, 0.6452, 0.6471], ["O", 0.361, 0.8126, 0.8718], ["O", 0.3854, 0.4447, 0.6967], ["O", 0.3432, 0.901, 0.8164], ["O", 0.996, 0.0765, 0.8739], ["Si", 0.019, 0.4156, 0.8009], ["Si", 0.6353, 0.7729, 0.75], ["P", 0.2008, 0.9449, 0.6532], ["P", 0.5201, 0.6564, 0.8046], ["O", 0.7377, 0.8554, 0.6308], ["O", 0.9166, 0.4621, 0.9241], ["O", 0.3488, 0.8882, 0.723], ["Si", 0.5928, 0.4151, 0.8917], ["O", 0.1006, 0.8102, 0.633], ["O", 0.807, 0.2176, 0.9094], ["Si", 0.498, 0.9016, 0.7172], ["O", 0.029, 0.0171, 0.7257], ["O", 0.7405, 0.6871, 0.9286], ["O", 0.6155, 0.0573, 0.7261], ["O", 0.6308, 0.776, 0.7847], ["O", 0.8514, 0.9283, 0.6818], ["O", 0.5222, 0.1104, 0.6733], ["O", 0.3358, 0.5212, 0.7437], ["O", 0.5056, 0.0416, 0.7766], ["Si", 0.8874, 0.312, 0.9387], ["Si", 0.8206, 0.4444, 0.7617], ["O", 0.2244, 0.6788, 0.7588], ["O", 0.0297, 0.5496, 0.6327], ["Si", 0.5762, 0.493, 0.7641], ["P", 0.3693, 0.0147, 0.7929], ["Si", 0.4822, 0.7192, 0.9484], ["O", 0.7046, 0.524, 0.9694], ["O", 0.5483, 0.6815, 0.8346], ["Si", 0.8265, 0.9791, 0.6523], ["O", 0.1382, 0.4297, 0.7793], ["O", 0.7348, 0.8952, 0.8687], ["Si", 0.6506, 0.1131, 0.7582], ["O", 0.4547, 0.4695, 0.6373], ["O", 0.0075, 0.1112, 0.7726], ["Si", 0.271, 0.57, 0.7683], ["O", 0.4715, 0.4221, 0.8743], ["O", 0.5899, 0.2692, 0.6285], ["O", 0.0403, 0.6251, 0.9666], ["O", 0.2972, 0.8882, 0.6631], ["Si", 0.6055, 0.269, 0.6621], ["O", 0.8366, 0.6318, 0.6343], ["O", 0.7339, 0.2788, 0.7574], ["O", 0.1596, 0.3626, 0.6263], ["Si", 0.2284, 0.8155, 0.7463], ["Si", 0.8464, 0.6869, 0.903], ["Si", 0.1657, 0.306, 0.9373], ["O", 0.5628, 0.4326, 0.9259], ["Si", 0.3155, 0.692, 0.8956], ["Si", 0.3446, 0.3941, 0.7292], ["O", 0.4259, 0.0569, 0.8609], ["Si", 0.4679, 0.9568, 0.6613], ["O", 0.2137, 0.894, 0.9594], ["O", 0.3405, 0.6689, 0.965], ["O", 0.9537, 0.2046, 0.7282], ["Si", 0.4052, 0.3816, 0.6667], ["O", 0.7434, 0.5484, 0.8857], ["O", 0.8099, 0.319, 0.9687], ["O", 0.988, 0.0833, 0.6363], ["P", 0.8488, 0.2786, 0.8783], ["O", 0.2871, 0.1644, 0.8842], ["O", 0.6227, 0.844, 0.9615], ["O", 0.7097, 0.4852, 0.7737], ["O", 0.0027, 0.2825, 0.6698], ["P", 0.8768, 0.9501, 0.8848], ["O", 0.373, 0.141, 0.8027], ["O", 0.3781, 0.6433, 0.7949], ["Si", 0.1452, 0.4288, 0.8586], ["O", 0.8543, 0.1323, 0.9572], ["Si", 0.9525, 0.6625, 0.7131]]}, "definitions": "The barrier for holes is the channel's valence edge less the insulator's, and that for electrons is the insulator's conduction edge less the channel's. By our own rule, the glass's valence edge passes over one filled level for every 20 anions, which in oxides usually puts it 0.2 to 0.7 eV under the highest, and with nitrogen can put it further. Its conduction edge passes over up to as many empty levels that are spread over fewer than ten atoms.", "run_times": ["r²SCAN and HSE06 on the channel's crystal (4 atoms): 11 s on 16 vCPUs (Intel Xeon).", "melt, quench and vibrations of the glass with PET-MAD, 6 runs (124 atoms): 1,257 to 6,115 s each on 4 vCPUs (AMD EPYC, Intel Xeon).", "r²SCAN relaxation of the glass in the DFT code, 6 runs (124 atoms): 129 to 330 s each on 16 vCPUs (AMD EPYC, Intel Xeon).", "levels of the glass in the DFT code, once with HSE06 and twice with dielectric-dependent PBE0, 6 runs (124 atoms): 301 to 378 s each on 16 vCPUs (AMD EPYC).", "melt and quench of the insulator on the channel with PET-MAD, 10 runs (301 atoms): 1,479 to 1,804 s each on 16 vCPUs (AMD EPYC).", "r²SCAN relaxation of the stack in the DFT code, 10 runs (391 atoms): 347 to 816 s each on 16 vCPUs (AMD EPYC, Intel Xeon)."]}